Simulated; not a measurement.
{"formula": "SrSc2In3", "space_group": "P4/mmm", "property": "optical response and colour of a metal", "method": {"name": "r²SCAN", "program": "dft", "known_error": "In our tests on 21 metals, its reflectance near 633 nm missed the measured one by 4 percentage points in the median, but by 19 to 28 in copper, TiN and AuAl₂, and in an earlier test by 38 in VN."}, "notes": ["The spectrum is that of independent particles, without local fields or spin–orbit coupling. The free electrons' damping isn't calculated, but taken as 0.1 eV. The transitions between bands are smeared by 0.1 eV, and their lifetimes, which would smooth peaks and dips, are left out.", "A reflectance is a flat surface's at normal incidence, and the colour is that of its mirror reflection in daylight. They and ε are means over polarisations. The film is free-standing and has that mean ε, and the sunlight is AM1.5G. The sphere is far smaller than the wavelength, and a value for a range is a mean over photon energy.", "The lowest plasmon is taken as the first energy at which ε₁ rises through zero with an ε₂ under 2, or under 5 if that zero is sharp. The strongest peak of energy loss can lie far higher. Over 8 eV ε₁ often grazes zero, so the plasmon can be many eV wide, and another zero could have counted. Its energy hasn't been tested against measurement."], "values": {"unscreened_plasma_energy_of_free_electrons_eV": 3.33, "least_unscreened_plasma_energy_over_polarisations_eV": 2.13, "polarisation_of_plasmon_and_onset": "across c", "lowest_plasmon_eV": 11.78, "interband_onset_eV": null, "reflectance_percent": {"450 nm": 48, "550 nm": 56, "633 nm": 56, "650 nm": 56}, "permittivity_at_633_nm": {"ε1": -2.0, "ε2": 21}, "interband_ε2": {"0.5 eV": 20, "0.75 eV": 57, "1 eV": 38, "1.25 eV": 32, "1.5 eV": 21, "2 eV": 20, "3 eV": 11, "5 eV": 7.9}, "plasmonic_quality_−ε1/ε2_at_633_nm": 0.09, "colour_CIELAB": {"L*": 79, "a*": -2, "b*": 6, "C*": 7}, "sunlight_absorbed_by_an_opaque_piece_percent": 42, "daylight_through_a_10_nm_film_percent": 25, "width_of_hyperbolic_range_eV": 0.01, "absorption_of_a_small_sphere_in_water_um2_per_um3": {"400 to 700 nm": 18, "700 to 1350 nm": 5.5}, "mean_interband_ε2_from_800_to_2500_nm": 36}, "structure": {"cell": {"a": 3.679, "c": 11.318}, "sites": [["Sr", "1a", 0, 0, 0], ["Sc", "2g", 0, 0, 0.3503], ["In", "1d", 0.5, 0.5, 0.5], ["In", "2h", 0.5, 0.5, 0.2039]], "relaxed_in": "r²SCAN", "starting_structure": "a calculated one from the Alexandria database"}, "ground_state": {"method": "r²SCAN", "program": "dft", "energy_above_hull_meV_per_atom": 54, "magnetic_order": "none"}, "notes_on_the_results": {"notes": ["The free electrons' plasma energy is 3.33 eV (3.8 across c and 2.1 along c). The plasmon is given for light polarised across c, where the crystal conducts best. That polarisation's ε₁ first rises through zero at 0.58 eV, but with an ε₂ of 28 that is too damped to count as a plasmon. The lowest zero that is sharp, or has little loss, is the plasmon at 11.78 eV.", "Up to 8 eV, the mean ε₂ of the transitions between bands has a local peak of 57 at 0.8 eV. For light polarised across c, the ε₂ of the transitions between bands is already over 1 at 0.3 eV, the lowest energy that is looked at, so no onset is given. A clear window, in which it stays under 1 just above the plasmon, is looked for only where the plasmon lies under 5 eV.", "The absorption of a small sphere of it in water has no strong, clear peak between 0.5 and 5 eV, but rises to 66 μm² per μm³ by 5 eV. The sphere's plasmon needs ε₁ near −3.5 and a small ε₂.", "From 0.81 eV to 1.14 eV, ε₁ is negative for one polarisation and positive for another, and that is the widest of several such stretches. But to count as hyperbolic it has to be larger in size than ε₂ in both, and no such range is 0.05 eV wide. Within that stretch it comes nearest at 0.96 eV, where ε is 12 + 36i across c and −23 + 49i along c."]}, "run_times": {"this_property": ["r²SCAN single point with independent-particle optics (6 atoms, 392 k-points, 96 bands, k·p interpolation between the k-points): 51 s on 4 vCPUs (AMD EPYC)."]}}